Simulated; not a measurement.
{"formula": "SrSnO3", "space_group": "R-3", "property": "effective masses", "method": {"name": "r²SCAN without spin–orbit coupling or phonons, as the bare bands' conductivity masses, averaged over each edge's carriers at 300 K", "program": "The DFT code and BoltzTraP2 26.3.1", "known_error": "We have no test on bands as narrow as its holes', whose masses depend strongly on the functional, and whose real carriers often hop as small polarons, while in our tests the electrons' masses of 12 semiconductors were 8% off HSE06's."}, "notes": ["A carrier's mass is the harmonic mean over directions.", "The distance to the next band is the least at one k-point, among the states within 0.1 eV of the edge.", "Coordinates of k are in the reciprocal axes of the conventional cell.", "The remaining notes are on the crystal's structure and ground state.", "The gap in r²SCAN is typically 20 to 30% too narrow, by our tests."], "values": {"electron_mass_mₑ": 0.38, "electron_masses_by_direction_mₑ": {"in the ab plane": 0.35, "along c": 0.46}, "electron_density_of_states_mass_mₑ": 0.38, "effective_density_of_conduction_states_at_300_K_per_cm3": 5.8e+18, "conduction_bottom_at": "Γ", "distance_to_the_next_conduction_band_eV": 3.34, "hole_mass_mₑ": 3.0, "hole_masses_by_direction_mₑ": {"in the ab plane": 2.7, "along c": 3.7}, "hole_density_of_states_mass_mₑ": 11, "effective_density_of_valence_states_at_300_K_per_cm3": 9.3e+20, "valence_top_at": "near k = (0.31, −0.28, 0.67)", "distance_to_the_next_valence_band_eV": 0.01}, "structure": {"cell": {"a": 5.609, "c": 16.193}, "sites": [["Sr", "6c", 0, 0, 0.1337], ["Sn", "6c", 0, 0, 0.3421], ["O", "18f", 0.0144, 0.402, 0.9272]], "relaxed_in": "r²SCAN", "starting_structure": "a calculated one from the Open Quantum Materials Database"}, "ground_state": {"method": "r²SCAN", "program": "dft", "energy_above_hull_meV_per_atom": 64, "magnetic_order": "none"}, "notes_on_the_results": {"notes": ["The remaining notes are on the crystal's structure and ground state.", "The crystal lies 64 meV per atom above another structure of this formula, a measured one (COD 9014162) in space group Pnma."]}, "run_times": {"this_property": ["r²SCAN single point with band energies, 2 runs (10 atoms, 4×4×4 k-mesh): 6 s (bands at 1 k-point) and 10 s (bands at 74 k-points) on 4 vCPUs (AMD EPYC).", "r²SCAN single point with band energies, 4 runs (10 atoms, 4×4×4 k-mesh): from 7 s (bands at 320 k-points) to 23 s (bands at 282 k-points) on 16 vCPUs (AMD EPYC), summing to 51 s.", "BoltzTraP2, band interpolation and Boltzmann transport (10 atoms, 6 bands, 579 irreducible k-points): 8 s on 4 vCPUs (Intel Xeon).", "Together these used 15 vCPU-minutes."]}}